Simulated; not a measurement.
{"film": "amorphous In–Zn oxide (In:Zn = 1:3)", "defect": "one added H", "series": "Added H atoms in amorphous In–Zn oxide (In:Zn = 1:3), from site to site", "method": "Plane-wave PAW DFT in our DFT code, at the one k-point (¼, ¼, ¼) and at the film's own fixed lattice. r²SCAN found the structures, with the middle of a smooth cutoff at 330 eV in the searches and then at 540 eV. HSE06, DD-PBE0 and HISS are single points at those structures, at 510 eV. DD-PBE0 has 1/ε∞ = 0.252 of exact exchange, by the film's calculated ε∞, and HISS is a double range-separated hybrid. An even number of electrons was relaxed without spin, and then tested for a lower magnetic state in r²SCAN, but in the hybrids only at saddles with a narrow gap. \"HSE06, relaxed\" is no single point, but has each structure converged again in HSE06. At each charge DFT relaxed starting structures about the site, and for a full shell that stayed there a learned potential proposed more. The lowest form at the site was taken, which needn't be the lowest in the cell. Where hops were searched, it then settled, step by step, into any lower minimum that it reaches with its electrons kept, either over less than 0.2 eV or, if that minimum is no hop away, by a way no higher than its lowest hop. Values are for the settled form unless they say otherwise. H was searched throughout one sphere, of radius 3.5 Å about an O, so its forms lie at different places. At +1 it's a hydroxyl. At −1 it was searched as H⁻ on metal, and separately as a hydroxyl beside two electrons that metals trap within 4.2 Å of the H, and a level takes the lower of those in each method unless it says otherwise. That second search mostly began by drawing two metals together as the O between them made way. It had no learned potential, hops or settling, so how fast its form arises is unknown, and charge 0 wasn't started from it. A formation energy has the Fermi level at the conduction edge, counts O from ½O₂ and H from ½H₂ at rest, and has Kumagai and Oba's correction for a charge's images. A level (q/q′) is the Fermi level at which those charges tie. Levels are counted from the same method's conduction edge in the perfect cell, with its atoms at rest, so a negative one is in the gap and a positive one in the band. That edge is at Γ, from a 2×2×2 mesh. Electrons that spread over more than a quarter of the atoms are the band's, and give no value. Atoms' shares and charges, lengths and harmonic wavenumbers are r²SCAN's. A free energy adds the ideal gas and three modes for each atom that comes or goes, and no other change in the film's vibrations or edges. To see whether the glass itself had relaxed, each full shell's form was undone, with any missing O put back in the best of up to 25 holes. A form one hop away wasn't, and may include such a gain. It's the end of one of the lowest few hops, and others may end lower. In, Ga and Zn count as bonded to O within 2.65, 2.35 and 2.5 Å, and to H within 2.45, 2.2 and 2.25. A bond to O is broken or made if it passes that by 0.15 Å on both sides. Coordinates are in Å from the O, the vacant site, the H or the middle of two H.", "film's_making": "The film is modelled by 7 cubic, periodic and stoichiometric cells of 153 atoms, with no surface and no hydrogen of their own. A learned potential cooled each from a melt, at 30 K/ps from 1,900 to 700 K, at no pressure. Most compositions were cooled more slowly, but those like this one then tend to crystallise. 3 more of this film's cells were dropped for beginning to crystallise. r²SCAN relaxed the cells to zero pressure, though a cube keeps a shear stress of about 1 GPa, and aged them: it put a vacancy (neutral, and +2) or a proton at each O, or a hydride beside each metal atom, relaxed, undid that and relaxed again, and kept any form that was over 0.04 eV lower with no O–O or metal–metal bond. A wider search can still find lower ones. A sputtered or ALD film isn't made so, and its structure may differ.", "known_errors": "At 34 sites r²SCAN's search was repeated with twice the effort and another seed. Of their 60 forms, 49 kept their energy within 0.05 eV. Seven came out lower, by up to 0.4 eV (about 30% of r²SCAN's gap), and four higher, by up to 0.75. Forms in five compositions were relaxed again in cells eight times as large, in r²SCAN at the lower cutoff and with no new search. Some bare vacancies then gave their electrons to the band, and fell by 0.4 to 1.5 eV (30% of r²SCAN's gap or more), so the small cell can hold forms that a film wouldn't. They were all three neutral ones whose filled level lay within 0.3 eV of the conduction edge, three of 13 from there to 0.7, and seven of nine at +1 within 0.6, but none of 13 deeper forms. With electrons kept at the defect, 39 levels moved by 0.05 eV (root mean square; 4% of that gap), and 81 formation energies by 0.06, but 20 others, in which more than five atoms move over 0.5 Å, by 0.18 (15%). At the same structures, 16 r²SCAN levels differed in VASP by 0.04 eV, and 40 formation energies by 0.07 (root mean squares; 3 and 5% of the gap). From each method's conduction edge, 29 levels lay on average 0.57 eV higher in r²SCAN than in the RPA with G₀W₀'s edge, and 0.40 higher in HSE06 (19 and 14% of G₀W₀'s gap). DD-PBE0's and HISS's differed from the RPA's by 2 and 5% of it (root mean squares), though their gaps are 17% wider. Those tests were made before the hydroxyl was searched at −1. With about twice the starts its energy stayed within 0.05 eV at 17 of 24 sites, fell at six, by up to 0.3 eV (about 25% of r²SCAN's gap), and rose at one, by 0.4. A site then also starts from the whole cell's other minima, which lowered about one in eight, by a median of 0.3 eV and up to 1.2. Others may be missed by as much. In cells eight times as large, 20 forms with two electrons trapped beside one H were relaxed again too. Five of the nine whose filled level lay over r²SCAN's conduction edge or within 0.3 eV of it gave them to the band, but none of 11 deeper ones. With their electrons kept, their levels moved by 0.05 eV (root mean square; 3% of r²SCAN's gap). With the hydroxyl, 13 r²SCAN levels differed in VASP by 0.02 eV (2% of the gap), and 11 lay on average 0.57 eV over the RPA's, HSE06's 0.36 over, DD-PBE0's 0.04 under and HISS's 0.06 over (19, 12, 1 and 2% of G₀W₀'s gap). The correction for images puts its whole charge at the H, which by a model of two point charges lowers its level by about 0.02 eV.", "lab_check": "We found no measured thermodynamic level or formation energy of this defect in an amorphous film, so those and their trends with composition are unchecked. r²SCAN and HSE06 make H a shallow donor in crystalline ZnO, In₂O₃ and β-Ga₂O₃, as H or muonium is observed to be, while DD-PBE0 and HISS put its (+1/−1) level 0.3 eV under β-Ga₂O₃'s conduction edge. In dense amorphous InGaZnO₄ each method makes the lowest H⁺ stabler than the lowest H⁻ up to the conduction edge, in all eight cells, and in HSE06 no neutral atom was stable at any of 58 sites, as measured carriers and muons imply. A hydroxyl beside two trapped electrons, which was searched after that check, is stabler than the cell's lowest H⁺ at the edge in one of them in DD-PBE0 and HISS, and in none in r²SCAN or HSE06. With no bar set, H⁻'s filled level there (at the 50 or so sites where it stood out from the valence band) was on average 27% shallower in HSE06 than a measured state that grows with H but may be OH's, and 3 to 6% deeper in HISS and DD-PBE0. Five of hydrogen's harmonic wavenumbers in crystalline ZnO and In₂O₃ were 5.3% from measured ones in r²SCAN (root mean square, with the stretches' anharmonicity taken out), which just misses our bar of 5%. HSE06's gap of amorphous InGaZnO₄ is 21% under measured ones, and DD-PBE0's and HISS's are 8 to 9% over.", "cell": {"atoms": "In18 Zn54 O81", "side_Å": 12.4, "film's_density_g/cm³": 6.03}, "site": "cell 5, site 138, an O that was chosen at random, apart from its cell's others", "cell's_gap_eV": {"r²SCAN": 1.01, "HSE06": 2.14, "DD-PBE0": 2.84, "HISS": 3.02, "HSE06, relaxed": 2.17}, "calculated_static_permittivity_in_the_correction": 13.3, "charges": [{"charge": "+1", "starting_structures": "55, of which 12 went to another place or bonding", "hydrogen_is": "a hydroxyl", "hydrogen": [{"nearest_O_Å": 1.073, "next_O_Å": 1.34, "between_those_O_Å": 2.41, "nearest_O's_metals": "Zn at 1.91 Å (4 O), In at 2.16 Å (5 O), In at 2.17 Å (6 O)", "Bader_charge_e": 0.62}], "from_the_chosen_site_Å": 2.01, "film's_change": {"furthest_move": "O by 0.84 Å", "move_over_0.5_Å": "2 O and 1 Zn", "bonds_broken": "1 In–O and 1 Zn–O"}, "atoms_within_3.5_Å_xyz": "H 0.00 0.00 0.00; O 0.16 -0.93 -0.50; O -0.09 1.21 0.56; Zn 0.91 0.30 2.18; Zn -0.74 -2.28 0.52; In -0.40 -0.36 -2.50; In 2.31 -1.12 -0.73; In -1.98 1.82 -0.08; In 1.03 2.32 -0.91; O -2.25 0.32 -1.52; O 2.40 -0.75 1.51; O 2.61 0.90 -1.13; O -1.54 -1.61 2.23; O 0.47 1.59 -2.96; O 1.47 -1.37 -2.84", "H's_wavenumbers_cm⁻¹": [1782, 1364, 1268], "formation_energy_eV": {"r²SCAN": -1.32, "HSE06": -1.1, "DD-PBE0": -0.79, "HISS": -0.79, "HSE06, relaxed": -1.09}, "of_which_the_images'_correction_in_r²SCAN_eV": 0.11, "to_add_for_a_free_energy_eV": {"for its H, against 0.05 bar of H₂": {"100 °C": 0.39}}}, {"charge": "0", "searched_without": "any start from the hydroxyl beside trapped electrons, which with one electron may be a form too, and the lowest", "starting_structures": "2, of which 1 gave electrons to the conduction band", "hydrogen_is": "H on metal", "hydrogen": [{"nearest_O_Å": 2.12, "its_metals": "Zn at 1.73 Å (4 O), Zn at 2.13 Å (5 O)", "Bader_charge_e": -0.13}], "from_the_chosen_site_Å": 3.14, "film's_change": {"furthest_move": "Zn by 0.15 Å"}, "formation_energy_eV": {"r²SCAN": 1.89, "HSE06": 2.21, "DD-PBE0": 2.21, "HISS": 2.33}}, {"charge": "−1", "searched_as": "H⁻ on metal", "starting_structures": "45, of which 4 went to another place or bonding and 12 gave electrons to the conduction band", "hydrogen_is": "H on metal", "hydrogen": [{"nearest_O_Å": 2.385, "its_metals": "Zn at 1.65 Å (4 O), Zn at 1.77 Å (5 O)", "Bader_charge_e": -0.44}], "from_the_chosen_site_Å": 3.12, "film's_change": {"furthest_move": "Zn by 0.32 Å", "bonds_made": "1 Zn–O"}, "atoms_within_3.5_Å_xyz": "H 0.00 0.00 0.00; Zn 0.50 -1.31 0.88; Zn -1.57 0.80 -0.12; O -0.26 2.36 -0.19; Zn -1.38 -1.64 -1.16; O 0.44 -2.33 -1.00; O -1.59 0.17 -2.11; O -2.30 -1.17 0.61; O 2.42 -1.01 0.99; O -0.22 -0.85 2.69; Zn 2.78 -0.31 -1.04; O 1.81 1.16 -2.28; O -2.21 1.50 1.70; Zn -2.05 -0.25 2.55; O 2.97 1.43 -0.10; Zn 2.81 0.78 1.71; Zn -0.80 2.86 1.62; In -0.03 1.20 -3.25; In 1.72 2.95 -0.73", "H's_wavenumbers_cm⁻¹": [1622, 860, 619], "highest_filled_Kohn–Sham_level_with_over_8%_on_H,_where_near_or_over_the_valence_edge_eV": {"r²SCAN": -0.15, "HSE06": -1.02, "DD-PBE0": -1.71, "HISS": -1.72, "HSE06, relaxed": -1.09}, "formation_energy_eV": {"r²SCAN": 1.81, "HSE06": 1.7, "DD-PBE0": 1.39, "HISS": 1.37, "HSE06, relaxed": 1.67}, "of_which_the_images'_correction_in_r²SCAN_eV": 0.11, "a_lower_form_one_hop_away": {"hop": "H moves among the metals", "barrier_in_r²SCAN_eV": 0.4, "formation_energy_eV": {"r²SCAN": 1.58, "HSE06": 1.48, "DD-PBE0": 1.15, "HISS": 1.07, "HSE06, relaxed": 1.45}}, "to_add_for_a_free_energy_eV": {"for its H, against 0.05 bar of H₂": {"100 °C": 0.31, "250 °C": 0.43}}}, {"charge": "−1", "searched_as": "a hydroxyl beside two trapped electrons", "starting_structures": "101, of which 70 gave electrons to the conduction band and 5 went to another place or bonding", "hydrogen_is": "a hydroxyl", "hydrogen": [{"nearest_O_Å": 0.978, "next_O_Å": 1.75, "between_those_O_Å": 2.66, "nearest_O's_metals": "Zn at 1.99 Å (4 O), In at 2.22 Å (4 O), Zn at 2.42 Å (5 O)", "Bader_charge_e": 0.59}], "trapped_electrons": {"of_the_highest_filled_level": "In with 4 O has 14% (and gains 0.53 e), In with 4 O has 12% (and gains 0.44 e)", "closest_of_those_metals": "In–In at 2.85 Å, against 3.06 in the perfect film"}, "from_the_chosen_site_Å": 2.15, "film's_change": {"furthest_move": "O by 1.98 Å", "move_over_0.5_Å": "2 O", "bonds_broken": "3 In–O"}, "atoms_within_3.5_Å_xyz": "H 0.00 0.00 0.00; O 0.16 -0.81 -0.52; O -0.90 1.46 0.38; O 2.23 0.72 0.14; Zn 2.09 -1.27 -0.42; In -0.48 0.11 -2.44; Zn -2.61 0.12 0.32; In 1.06 2.44 0.01; Zn -0.16 -2.29 1.36; O -2.35 -0.66 -1.58; O 1.72 -1.76 1.56; Zn 2.10 0.08 2.07; Zn -2.13 -2.46 -0.69; Zn -1.53 2.06 2.13; O -0.40 -3.29 -0.39", "H's_wavenumbers_cm⁻¹": [3433, 1004, 890], "trapped_electrons'_Kohn–Sham_level_eV": {"r²SCAN": 0.17, "HSE06": -0.36, "DD-PBE0": -1.01, "HISS": -0.81, "HSE06, relaxed": -0.5}, "formation_energy_eV": {"r²SCAN": 1.33, "HSE06": 1.19, "DD-PBE0": 0.89, "HISS": 1.04, "HSE06, relaxed": 1.16}, "of_which_the_images'_correction_in_r²SCAN_eV": 0.09, "to_add_for_a_free_energy_eV": {"for its H, against 0.05 bar of H₂": {"100 °C": 0.45}}, "relaxed_at_+1,_in_r²SCAN_at_the_lower_cutoff": {"over_the_form_given_at_+1_eV": 0.89, "film's_furthest_atom_from_its_first_place_Å": 1.03}}], "level_(+1/−1)_from_the_conduction_edge_eV": {"r²SCAN": 1.32, "HSE06": 1.15, "DD-PBE0": 0.84, "HISS": 0.91, "HSE06, relaxed": 1.12}, "that_level_with_each_form_at_−1_eV": {"searched as H⁻ on metal": {"r²SCAN": 1.57, "HSE06": 1.4, "DD-PBE0": 1.09, "HISS": 1.08, "HSE06, relaxed": 1.38}, "searched as a hydroxyl beside two trapped electrons": {"r²SCAN": 1.32, "HSE06": 1.15, "DD-PBE0": 0.84, "HISS": 0.91, "HSE06, relaxed": 1.12}}, "that_level_with_the_lower_forms_one_hop_away_eV": {"r²SCAN": 1.32, "HSE06": 1.15, "DD-PBE0": 0.84, "HISS": 0.91, "HSE06, relaxed": 1.12}, "stable_charge_at_the_conduction_edge,_before_any_hop": {"r²SCAN": "+1", "HSE06": "+1", "DD-PBE0": "+1", "HISS": "+1", "HSE06, relaxed": "+1"}, "those_methods_agree_on_it": true, "notes": ["At charge 0, in relaxed HSE06, the electrons lie in the conduction band, so there is no value.", "At charge 0, the program warns of gap_may_close in relaxed HSE06.", "At charge 0, relaxing in HSE06 led to another structure, with a move of 1.0 Å, so that has no value.", "In the first form at −1, in r²SCAN, the highest filled level lies over the conduction edge or within 0.3 eV of it, so in a larger cell the band may take its electrons.", "In the second form at −1, in r²SCAN, the highest filled level lies over the conduction edge or within 0.3 eV of it, so in a larger cell the band may take its electrons."], "note_on_the_runs": "A run of rough relaxations has up to four, with the time of all and the steps of the longest.", "run_times": ["rough r²SCAN relaxations of a search, in our DFT code, 31 runs (153 to 154 atoms): 52 to 465 s each on 8 vCPUs (AMD EPYC).", "relaxations with a learned potential, and not DFT, 2 runs (154 atoms): 6 s each on one shared H100.", "r²SCAN relaxation and single point, in our DFT code, 7 runs (153 to 154 atoms): 132 to 266 s each on 8 vCPUs (AMD EPYC).", "single points in HSE06, DD-PBE0, HISS, with the search for lower states, in our DFT code, 4 runs (153 to 154 atoms): 34 to 67 s each on one H200.", "HSE06 relaxation and single point, in our DFT code, 4 runs (153 to 154 atoms): 17 to 46 s each on one H200.", "r²SCAN force constants by finite differences, in our DFT code, 3 runs (154 atoms): 233 to 433 s each on 8 vCPUs (AMD EPYC).", "the molecule H₂ in each method, in our DFT code (2 atoms): 55 s on one H200.", "rough r²SCAN relaxations of a search, in our DFT code, 28 runs (153 to 154 atoms): 151 to 2,195 s each on 4 vCPUs (AMD EPYC, Intel Xeon).", "single points in HSE06, DD-PBE0, HISS, with the search for lower states, in our DFT code (154 atoms): 640 s on 16 vCPUs (AMD EPYC).", "HSE06 relaxation and single point, in our DFT code (154 atoms): 679 s on 16 vCPUs (Intel Xeon).", "single points in r²SCAN, HSE06, DD-PBE0, HISS, with the search for lower states, in our DFT code (153 atoms): 93 s on one H200.", "single points in HSE06, with the search for lower states, in our DFT code (153 atoms): 32 s on one H200."]}